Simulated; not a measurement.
{"formula": "Rb2(O2)Br2", "space_group": "P-3m1", "property": "band gap", "method": {"name": "HSE06, without phonons or spin–orbit coupling", "program": "dft", "known_error": "We have no test on such magnets, and in our tests on 44 magnetic insulators of 3d metals HSE06 missed the measured gap by 0.7 eV on average."}, "notes": ["The least direct gap is taken within one spin.", "HSE06's band edges were sought on its k-mesh, at points where the ground state's bands lie at or near their edges, and where its own levels pointed to a narrower gap. So a place that symmetry doesn't fix is usually taken from those bands, and is only rough.", "Coordinates of k are in the reciprocal axes of the conventional cell.", "The remaining notes are on the crystal's structure and ground state.", "r²SCAN+rVV10 can choose the wrong magnetic order, or give one to a crystal that really has none."], "caution": "The crystal's structure or ground state is in some doubt; see the notes after the results.", "values": {"band_gap_eV": 3.18, "gap_type": "indirect", "valence_top_at": "Γ", "conduction_bottom_at": "near k = (0.25, 0.08, 0.38)", "least_direct_gap_eV": 3.25, "least_direct_gap_at": "Γ", "sizes_of_the_largest_moments_within_atomic_spheres_μB": {"O": 0.56}}, "structure": {"cell": {"a": 5.843, "c": 6.802}, "sites": [["Rb", "2d", "1/3", "2/3", 0.2494], ["Br", "2d", "1/3", "2/3", 0.7484], ["O", "2c", 0, 0, 0.089]], "relaxed_in": "r²SCAN+rVV10", "starting_structure": "a calculated one from the Alexandria database"}, "ground_state": {"method": "r²SCAN+rVV10", "program": "dft", "energy_above_hull_meV_per_atom": 44, "band_gap_eV": 2.06, "magnetic_order": "ferromagnetic", "kind_of_order_is_decided_in_this_method": false}, "notes_on_the_results": {"notes": ["Both edges belong to the minority spin.", "The remaining notes are on the crystal's structure and ground state.", "The crystal's relaxation began in space group C2/m with 6 atoms in the primitive cell, and ended within 0.03 Å of the higher symmetry of space group P-3m1.", "The magnetic order is undecided, since the lowest states are too close to rank with confidence."]}, "run_times": {"this_property": ["HSE06 single point with band energies (6 atoms, 36 k-points, bands at 5 k-points, spin-polarised): 22 s on 16 vCPUs (Intel Xeon)."]}}